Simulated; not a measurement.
{"formula": "BaCe2CoS5", "space_group": "I4/mcm", "property": "a calculation that gave no result", "of": {"calculation": "the dielectric response"}, "method": {"name": "the dielectric response, for the crystal as relaxed in r²SCAN", "program": "dft"}, "notes": ["Perturbation theory here doesn't take r²SCAN with spin. So this calculation moves atoms for the vibrations and the Born charges, and takes the electronic permittivity from HSE06, or failing that from PBEsol. It also repeats the whole in PBEsol, for comparison. But where the gap on the k-mesh is under 0.3 eV, it first relaxes the crystal again, with a U or in PBEsol, and in PBEsol perturbation theory gives everything.", "The remaining notes are on the crystal's structure and ground state.", "r²SCAN leaves the 4f electron of trivalent Ce at the Fermi level, which can make an insulator a metal. A partly filled 4f shell has several states in r²SCAN, and a calculation can end in one that is up to 0.1 eV per atom above the lowest.", "Beside the open 4f shell of trivalent Ce, Eu or Yb, the gap in r²SCAN usually opens at the 4f levels, and was 4 to 8 times too narrow in our tests on five oxides.", "r²SCAN can choose the wrong magnetic order, or give one to a crystal that really has none."], "caution": "The crystal's structure or ground state is in some doubt; see the notes after the results.", "structure": {"cell": {"a": 7.897, "c": 13.536}, "sites": [["Ba", "4a", 0, 0, 0.25], ["Ce", "8h", 0.163, 0.663, 0], ["Co", "4b", 0, 0.5, 0.25], ["S", "4c", 0, 0, 0], ["S", "16l", 0.147, 0.647, 0.3639]], "relaxed_in": "r²SCAN", "starting_structure": "a measured one from the Crystallography Open Database"}, "ground_state": {"method": "r²SCAN", "program": "dft", "energy_above_hull_meV_per_atom": 0, "magnetic_order": "antiferromagnetic", "kind_of_order_is_decided_in_this_method": false}, "notes_on_the_results": {"notes": ["It was stopped before it finished.", "The remaining notes are on the crystal's structure and ground state.", "The magnetic order is undecided, since the lowest states are too close to rank with confidence.", "In its magnetic order, a distortion shifts atoms by up to 0.02 Å, which is averaged out in the structure that is given."]}, "run_times": {"this_calculation": ["r²SCAN+U single point, 2 runs (36 atoms, 12 k-points, spin-polarised): 40 s to 6.9 min each on 16 vCPUs (AMD EPYC).", "r²SCAN+U single point (36 atoms, 48 k-points, spin-polarised): 13 min on 32 vCPUs (Intel Xeon).", "r²SCAN+U search for the lowest filling of the orbitals (36 atoms, 4 k-points, spin-polarised, light settings): 9.0 min on 4 vCPUs (AMD EPYC).", "r²SCAN+U relaxation (36 atoms, 12 k-points, spin-polarised, 6 steps): 3.3 min on 16 vCPUs (AMD EPYC).", "r²SCAN+U single point with band energies, 2 runs (36 atoms, 48 k-points, spin-polarised): 95 s (bands at 26 k-points) and 3.3 min (bands at 5 k-points) on 16 vCPUs.", "r²SCAN+U finite-difference Γ-point phonons with their ground state, unfinished (36 atoms, 36 k-points, spin-polarised): 5.0 h on 16 vCPUs (Intel Xeon).", "Together these used 92 vCPU-hours."]}}